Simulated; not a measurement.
{"formula": "Na2CeMnS4", "space_group": "Imma", "property": "band gap", "method": {"name": "HSE06, without phonons or spin–orbit coupling", "program": "dft", "known_error": "In our tests on eight chalcogenides of divalent manganese, HSE06 missed the measured gap by 0.3 eV on average, and was about 1 eV too narrow in the one oxide."}, "notes": ["Whether the gap is direct is judged in the zone of the magnetic cell, which is twice as large as the crystal's primitive cell and folds its bands.", "HSE06 can hold up moments and open a false gap in a compound that is really a metal, as many with one d electron or a mixed valence are.", "The remaining notes are on the crystal's structure and ground state.", "r²SCAN leaves the 4f electron of trivalent Ce at the Fermi level, which can make an insulator a metal. A partly filled 4f shell has several states in r²SCAN, and a calculation can end in one that is up to 0.1 eV per atom above the lowest.", "r²SCAN can choose the wrong magnetic order, or give one to a crystal that really has none."], "caution": "The crystal's structure or ground state is in some doubt; see the notes after the results.", "values": {"band_gap_eV": 1.37, "gap_type": "indirect, but nearly direct", "least_direct_gap_eV": 1.39}, "structure": {"cell": {"a": 7.72, "b": 8.07, "c": 11.03}, "sites": [["Na", "4a", 0, 0, 0], ["Na", "4c", 0.25, 0.25, 0.25], ["Ce", "4b", 0, 0, 0.5], ["Mn", "4d", 0.25, 0.25, 0.75], ["S", "8h", 0, 0.0281, 0.7437], ["S", "8i", 0.2404, 0.25, 0.507]], "relaxed_in": "r²SCAN", "starting_structure": "a calculated one from the Alexandria database"}, "ground_state": {"method": "r²SCAN", "program": "dft", "energy_above_hull_meV_per_atom": 33, "band_gap_eV": 0.39, "magnetic_order": "antiferromagnetic"}, "notes_on_the_results": {"notes": ["The remaining notes are on the crystal's structure and ground state.", "Its Ce comes out tetravalent, with no moment, which is doubtful in a compound without N, O, F or Cl: in our tests Ce was trivalent in all 30 such compounds that had a gap and a measured structure, though most of their formulas ask for that. So the real crystal, if it exists, may have moments on Ce, and then a narrower gap or none, whatever the method's usual error."]}, "run_times": {"this_property": ["HSE06 single point with band energies (32 atoms, 18 k-points, bands at 6 k-points, spin-polarised): 14 min on 32 vCPUs (Intel Xeon)."]}}